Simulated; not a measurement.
{"formula": "GaAs", "space_group": "F-43m", "property": "a dopant's or impurity's charge states, levels and formation energy", "of": {"defect": "Er on Ga's site"}, "series": ["Guests on Ga's site in GaAs (F-43m)", "Er on Ga's site in different crystals"], "results": {"r²SCAN": {"method": {"name": "r²SCAN supercell at one k-point, searched from several starting structures in PBEsol, corrected for its size, and set against HSE06's band edges, with the energies of the states that are stable or nearly so from a larger supercell of 128 atoms at four k-points, with the 4f electrons of Er held in the core, as many as Er³⁺ has", "program": "VASP 6.6.1 for the supercells and the alignment of the band edges, and our DFT code for the host's permittivities, gap in HSE06 and competing phases, with our own scripts for the search, the relaxations and the size correction", "known_error": "As it's run here, against 16 measured levels of s and p elements on a site (12 in Si or Ge), this method was 0.09 eV off on average, or 7% of the gap (34% at worst), where guessing mid-gap is 31% off. That passed our mark. It gave no value for 2 more. The tests of the method as it's run here weren't blind: the calculation, and our rules for which values count, were refined after results on those cases had been seen, though nothing was fitted to them. Any level at which the 4f shell of Er gains or loses an electron is missing, and so is any charge that needs one. Formation energies were checked only for 8 interstitial 3d metals in Si, and were 0.43 eV (16%) from measured ones on average, and mostly too low.", "formation_energies": "They are VASP's, all raised by 0.04 eV, which is our DFT code's difference from it on single points at a charge of 0, each with its own elements. That is because VASP's PAW files here are lighter."}, "values": {"host_band_gap_in_HSE06_eV": 1.36, "stable_charges": [0], "transition_levels": [], "formation_energy_with_fermi_level_at_valence_band_top_eV": {"+2": 2.76, "+1": 2.38, "0": 2.24}, "formation_energy_with_fermi_level_in_mid_gap_eV": 2.24, "growth_for_these_energies": {"favours_the_defect": "most", "chemical_potentials_from_elements_at_0_K_eV": {"Er": -3.52, "Ga": -0.9}, "in_equilibrium_with": ["solid ErAs from the Materials Project"]}}, "bader_charges": {"method": "Bader's partition of r²SCAN's density in our DFT code, on VASP's structures and spins, in units of e. They are usually much smaller than formal charges.", "by_the_cell's_charge": {"0": {"guest": 1.68, "atom_that_it_replaces": 0.77, "nearest_neighbours": [{"element": "As", "count": 4, "mean_charge": -1.02, "in_the_perfect_crystal": -0.77}]}}}, "second_code": {"method": "Our DFT code repeated the stable states in r²SCAN as single points on VASP's structures and spins, with its own PAW files and its own energies of the elements. It then searched each for a lower electronic state, with the spin free and the atoms held. The structures, the band edges, any change in a larger supercell and any hydrogen-like estimate are taken from the first calculation, so those aren't checked.", "formation_energy_from_the_elements_in_mid_gap": {"VASP_eV": -0.42, "dft_eV": -0.37, "difference_as_percent": 10.8}, "search_by_charge": {"0": "It found no state more than 0.05 eV lower."}}}, "HSE06": {"method": {"name": "HSE06 supercell at one k-point, with the atoms relaxed from where r²SCAN left them after a search in PBEsol, and corrected for its size, with r²SCAN's changes of energy in a larger supercell of 128 atoms at four k-points, with the 4f electrons of Er held in the core, as many as Er³⁺ has", "program": "Our DFT code, after the semilocal runs in VASP 6.6.1, with our own scripts for the search, the relaxations and the size correction", "known_error": "As it's run here, against 18 measured levels of s and p elements on a site (13 in Si or Ge), this method was 0.08 eV off on average, or 9% of the gap (36% at worst), and mostly too high, where guessing mid-gap is 32% off. That passed our mark. The tests of the method as it's run here weren't blind: the calculation, and our rules for which values count, were refined after results on those cases had been seen, though nothing was fitted to them. Any level at which the 4f shell of Er gains or loses an electron is missing, and so is any charge that needs one."}, "values": {"host_band_gap_eV": 1.36, "stable_charges": [0], "transition_levels": []}}, "DD-RSH-CAM": {"method": {"name": "DD-RSH-CAM supercell at one k-point, with the atoms relaxed from where r²SCAN left them after a search in PBEsol, and corrected for its size, with r²SCAN's changes of energy in a larger supercell of 128 atoms at four k-points, with the 4f electrons of Er held in the core, as many as Er³⁺ has", "program": "Our DFT code, after the semilocal runs in VASP 6.6.1, with our own scripts for the search, the relaxations and the size correction", "known_error": "As it's run here, against 16 measured levels of s and p elements on a site (13 in Si or Ge), this method was 0.10 eV off on average, or 10% of the gap (42% at worst), and mostly too high, where guessing mid-gap is 31% off. That passed our mark. It gave no value for 2 more. The tests of the method as it's run here weren't blind: the calculation, and our rules for which values count, were refined after results on those cases had been seen, though nothing was fitted to them. Any level at which the 4f shell of Er gains or loses an electron is missing, and so is any charge that needs one."}, "values": {"host_band_gap_eV": 1.57, "stable_charges": [0], "further_charges_may_be_stable": true, "transition_levels": []}}}, "formation_energy_from_the_elements_in_mid_gap": {"about": "The guest comes from its element at 0 K, and any atom that it replaces returns to its own, so no compound limits their chemical potentials. The Fermi level is in the middle of HSE06's gap, and each method has its own lowest charge there. The elements have r²SCAN's structures and magnetic orders in each method, but for weak moments and moves worth under 0.05 eV, and any change that r²SCAN found in a larger supercell is added in each. Unless it's noted otherwise, the r²SCAN and rev-vdW-DF2 values are VASP's, shifted by our DFT code's difference from it on single points in r²SCAN. The HSE06 value comes from the same code and supercells as its levels, with no dispersion forces. The rev-vdW-DF2 value comes from single points in VASP on r²SCAN's structures and spins, at each charge within 0.5 eV of the lowest in r²SCAN. HSE06's and rev-vdW-DF2's formation energies haven't been checked against measurements. The 4f electrons of Er are held in the core, in the metal too, which may move all these values alike by some tenths of an eV.", "r²SCAN": {"program": "VASP, shifted towards our DFT code", "charge": 0, "energy_eV": -0.37}, "HSE06": {"program": "our DFT code", "charge": 0, "energy_eV": -0.21, "by_charge_with_fermi_level_at_valence_band_top_eV": {"0": -0.21}}, "rev-vdW-DF2": {"program": "VASP, shifted towards our DFT code", "charge": 0, "energy_eV": -0.01}, "agreement": {"on_the_sign": "too near zero to tell", "spread_eV": 0.36, "spread_as_percent_of_the_mean_size": 183}}, "explaining_quantities": {"about": "These are for the first supercell, and the charges that came out stable, except those whose energy is only an estimate. Each functional relaxes from the last one's structure, and stops once it's predicted to gain under 8 meV more (16 in r²SCAN, after its first step), so distances may be a few hundredths of an Å off its own minimum, or still the last one's. One k-point can split bonds that should be equal, by as much as 6% for a soft centre in a narrow gap, and so a splitting of that size doesn't show a real distortion. A guest's move off its site may be false too. Orbitals are Kohn–Sham ones at the supercell's one k-point, which misses the band edges, and count from that functional's own valence-band top with no correction for the cell's charge, so they aren't transition levels. The nearest atoms needn't all be bonded.", "host_band_edges_on_r²SCAN's_structure_with_the_mean_potentials_aligned": {"r²SCAN": {"valence_band_top_eV": 0.0, "conduction_band_bottom_eV": 0.93}, "HSE06": {"valence_band_top_eV": -0.17, "conduction_band_bottom_eV": 1.19}}, "host_static_permittivity_in_r²SCAN_principal_values": [13.6, 13.6, 13.6], "r²SCAN": {"moments_and_shares": "within VASP's atomic spheres", "nearest_atoms_of_the_replaced_atom_Å": {"As": [2.45, 2.45, 2.45, 2.45]}, "by_charge": {"0": {"no_atom_moved_in_this_functional": true, "nearest_atoms_Å": {"As": [2.64, 2.64, 2.67, 2.68]}, "largest_move_of_a_host_atom_Å": 0.31, "the_cell's_moment_μB": 0, "highest_filled_orbital": {"eV": -0.15, "percent_on_the_guest": 9}, "lowest_empty_orbital": {"eV": 1.86, "percent_on_the_guest": 3}}}}, "HSE06": {"moments_and_shares": "Hirshfeld's and Voronoi's, in our DFT code", "nearest_atoms_of_the_replaced_atom_Å": {"As": [2.45, 2.45, 2.45, 2.45]}, "by_charge": {"0": {"nearest_atoms_Å": {"As": [2.67, 2.67, 2.7, 2.72]}, "largest_move_of_a_host_atom_Å": 0.33, "the_cell's_moment_μB": 0, "highest_filled_orbital": {"eV": -0.21, "percent_on_the_guest": 4}, "lowest_empty_orbital": {"eV": 2.31, "percent_on_the_guest": 3}}}}, "DD-RSH-CAM": {"moments_and_shares": "Hirshfeld's and Voronoi's, in our DFT code", "nearest_atoms_of_the_replaced_atom_Å": {"As": [2.45, 2.45, 2.45, 2.45]}, "by_charge": {"+1": {"is_settled": false, "nearest_atoms_Å": {"As": [2.69, 2.69, 2.72, 2.74]}, "guest_off_its_site_Å": 0.57, "largest_move_of_a_host_atom_Å": 0.51, "the_cell's_moment_μB": 1, "moment_on_the_guest_μB": 0.11, "highest_filled_orbital": {"eV": -0.16, "percent_on_the_guest": 4}, "lowest_empty_orbital": {"eV": 0.39, "percent_on_the_guest": 9}}, "0": {"nearest_atoms_Å": {"As": [2.67, 2.67, 2.7, 2.72]}, "largest_move_of_a_host_atom_Å": 0.34, "the_cell's_moment_μB": 0, "highest_filled_orbital": {"eV": -0.19, "percent_on_the_guest": 5}, "lowest_empty_orbital": {"eV": 2.35, "percent_on_the_guest": 5}}}}}, "structure": {"host": {"relaxed_in": "r²SCAN", "relaxed_by": "our DFT code", "cell": {"a": 5.668}, "sites": [["Ga", "4a", 0, 0, 0], ["As", "4c", 0.25, 0.25, 0.25]], "starting_structure": "a measured one from the Crystallography Open Database"}, "defect_in_r²SCAN": {"supercell_vectors_Å": [[-8.502, 0.0, 8.502], [0.0, 8.502, 8.502], [-8.502, 8.502, 0.0]], "the_16_nearest_atoms_from_the_guest_by_charge_Å": {"0": [["As", -1.63, -1.38, 1.56], ["As", 1.57, -1.37, -1.63], ["As", 1.45, 1.72, 1.44], ["As", -1.48, 1.69, -1.48], ["Ga", -0.03, -2.67, 2.86], ["Ga", 2.87, -2.67, -0.03], ["Ga", -2.91, -2.67, -0.04], ["Ga", -0.03, -2.67, -2.92], ["Ga", 2.83, 0.24, 2.82], ["Ga", -2.86, 0.24, -2.87], ["Ga", -2.9, 0.23, 2.84], ["Ga", 2.85, 0.24, -2.91], ["Ga", -0.03, 3.06, 2.81], ["Ga", 2.82, 3.05, -0.04], ["Ga", -0.03, 3.04, -2.86], ["Ga", -2.86, 3.05, -0.03]]}}}, "notes": {"on all the methods": ["Charges from +2 to −4 were calculated, in a supercell of 54 atoms whose images lie 12.0 Å apart. There, at one mean-value k-point, away from Γ, VASP relaxed 45 defect structures with PBEsol, and then, with r²SCAN, the best at each charge that the defect held. A relaxation stops, often at its first step in the second functional, once it is predicted to gain under 4 meV more in the first or 8 meV in the second (16 after its first step), and that gain is counted. One that runs out of steps may have up to 50 meV left. The size correction (after Kumagai and Oba) uses a static permittivity of 13.6. Of the structures in PBEsol, 16 began from random distortions, at charges of +1 and 0. Where PBEsol left other forms near the best there, the lowest few were relaxed in r²SCAN too. Last, four in PBEsol began from the best structure of a nearby charge. That stage found no clearly lower state that is counted. Since the first supercell's size can decide between close structures, two more of them, at a charge of 0, were relaxed in r²SCAN in a larger one too. No clearly lower state came of that.", "The 4f electrons of Er are held in the core, so any band edge, level or trapping that they would bring is left out.", "An electron that might trap itself beside it wasn't sought.", "Only the nearest neighbours are listed, so longer bonds may be left out.", "Every value leaves out spin–orbit coupling, which in r²SCAN narrows the host's gap by 0.11 eV (11%).", "The host was relaxed with its symmetry kept. On a coarser k-mesh that both codes took, VASP's gap with the supercell's PAW files differs from our DFT code's in HSE06 by −0.016 eV (−1.2%), and in DD-RSH-CAM by −0.075 eV (−4.7%). The conduction-band bottom is set by our DFT code's gap, so depths below it from VASP's cells would change by as much against VASP's own.", "DD-RSH-CAM's share of exact exchange comes from the electronic permittivity in r²SCAN, and wasn't made self-consistent. Fitted to the screening in the random-phase approximation on r²SCAN's bands, its inverse range is 1.20 Å⁻¹.", "The search can still miss a lower structure. In 91 settled defects of a random sample, twelve further random starting structures at each charge that they held lowered the least energy at some Fermi level by over 0.1 eV in 11, in r²SCAN's first supercell. The median of those falls was 0.4 eV (17% of the gap), and the largest 1.9 eV. Counting unstable charges too, 27 of 424 states fell by over 0.1 eV. This record's values include no such further random structures.", "To scale any error here, 0.1 eV is 7.4% of this crystal's gap in HSE06. The tests and other runs of ours that the methods' notes cite mostly used earlier builds of the programs."], "on r²SCAN": ["Aligned by the mean electrostatic potential, HSE06's valence-band top lies 0.17 eV below r²SCAN's, and its conduction-band bottom 0.25 eV above r²SCAN's, whose gap is 0.93 eV with the supercell's settings. Unless it is said below, a deep level stays put while those edges move, so its depth changes by that edge's shift.", "With r²SCAN, VASP also relaxed the states that are stable or nearly so in a larger supercell, of 128 atoms whose images lie 16.0 Å apart, and corrected them likewise. That changed their energies by −0.13 eV at +1 and −0.05 eV at 0. In that cell they and the perfect crystal were last relaxed with four k-points in place of one, which by itself changed their energies by up to 0.02 eV, except that a state with a trapped or a widely spread carrier kept one, and takes that change from a state without it. The results include those changes, while the structures are the first cell's. Any other charge takes the change of the nearest one that was repeated. Counting from the valence-band top, the first cell alone gave no level in the gap.", "The defect is neutral at every Fermi level, with no level in the gap. No positive state was found to be stable in the gap (though the crossing (+1/0) lies only 0.14 eV inside the valence band).", "At a charge of 0, it has 4 As at 2.64 to 2.68 Å, where Ga had 4 As at 2.45 Å.", "At a charge of +2 it or the atoms near it can rearrange, but the best such structure that was found misses being stable by 0.52 eV where it comes nearest: it has 4 As at 2.70 to 2.82 Å, where Ga had 4 As at 2.45 Å, and lies 0.9 Å off the site.", "These numbers aren't settled, and are only for information. With the Fermi level at the valence-band top, the formation energy came out at 7.23 eV at a charge of −2 and 11.26 eV at −4.", "With the Fermi level at the valence-band top, the formation energy is 9.00 eV at a charge of −3. By these runs that charge is never stable, and in a larger cell the defect may not keep it.", "At a charge of +1, where it isn't stable, the last carriers may be the band's own, which only so small a cell holds near the defect.", "The chemical potentials rest on energies at 0 K in r²SCAN, by our DFT code, of the elements, the host and any competing phases, each relaxed within its symmetry and searched for lower magnetic states in small cells. Those phases were picked from lists of known and predicted crystals by earlier calculations and learned potentials' estimates, so one may have been missed. Unmeasured cells that seem to be only the host with a little of the guest weren't counted.", "The formation energy depends only on the difference between the two chemical potentials, and other pairs may give the same.", "In our DFT code's runs too the 4f electrons of Er were held in the core, which can put a potential that is counted from the metal some tenths of an eV off."], "on HSE06": ["Our DFT code then relaxed the perfect cell and six of the defect's structures in HSE06, on the same lattice. The perfect cell's atoms hardly moved. The valence-band top is the perfect cell's highest level, moved by HSE06's step from its k-point to the true top, and the gap of 1.4 eV is HSE06's by our DFT code.", "At each structure's end our DFT code searched for a lower electronic state, with the net spin free. The atoms were held in that search, so it can miss a state that is lower only once they have moved. For the states that count it found none more than 0.03 eV lower.", "With r²SCAN, VASP also relaxed the states that are stable or nearly so in a larger supercell, of 128 atoms whose images lie 16.0 Å apart, and corrected them likewise. That changed their energies by −0.13 eV at +1 and −0.05 eV at 0. In that cell they and the perfect crystal were last relaxed with four k-points in place of one, which by itself changed their energies by up to 0.02 eV, except that a state with a trapped or a widely spread carrier kept one, and takes that change from a state without it. HSE06 wasn't run in that cell, and its energies at those charges are given the same changes. Any other charge takes the change of the nearest one that was repeated.", "The defect is neutral at every Fermi level, with no level found in the gap. No positive state was found to be stable in the gap (though the crossing (+1/0) lies only 0.07 eV inside the valence band). No negative state was found to be stable in the gap.", "Counting from the valence-band top, the study from r²SCAN's energies, in the same gap, has no level in the gap.", "At a charge of 0, it has 4 As at 2.67 to 2.72 Å, where Ga had 4 As at 2.45 Å.", "At a charge of +2 it can rearrange, but the best such structure that was found misses being stable by 0.26 eV where it comes nearest: it has 4 As at 2.74 to 2.84 Å, where Ga had 4 As at 2.45 Å, and lies 0.9 Å off the site.", "The defect's own relaxation in HSE06 gained 0.02 eV at +2, 0.01 eV at +1, 0.01 eV at 0, 0.01 eV at −2, 0.01 eV at −3 and 0.01 eV at −4."], "on DD-RSH-CAM": ["Our DFT code then relaxed the perfect cell and six of the defect's structures in DD-RSH-CAM, on the same lattice. The perfect cell's atoms hardly moved. The valence-band top is the perfect cell's highest level, moved by DD-RSH-CAM's step from its k-point to the true top, and the gap of 1.6 eV is DD-RSH-CAM's by our DFT code. DD-RSH-CAM's share of exact exchange falls from 100% at short range to 9% at long range, which is the inverse of the crystal's electronic permittivity, and is half way between at 0.4 Å.", "A carrier is widely spread in the hybrid. In so small a cell such a hole's exchange with itself and the size correction tend to make its level too deep, and it may really be shallow. The levels beside a charge of +1 aren't settled.", "A charge of +1 isn't counted, since its last carriers are probably the band's own, which only so small a cell holds near the defect.", "At each structure's end our DFT code searched for a lower electronic state, with the net spin free. The atoms were held in that search, so it can miss a state that is lower only once they have moved. For the states that count it found none more than 0.03 eV lower.", "With r²SCAN, VASP also relaxed the states that are stable or nearly so in a larger supercell, of 128 atoms whose images lie 16.0 Å apart, and corrected them likewise. That changed their energies by −0.13 eV at +1 and −0.05 eV at 0. In that cell they and the perfect crystal were last relaxed with four k-points in place of one, which by itself changed their energies by up to 0.02 eV, except that a state with a trapped or a widely spread carrier kept one, and takes that change from a state without it. DD-RSH-CAM wasn't run in that cell, and its energies at those charges are given the same changes. Any other charge takes the change of the nearest one that was repeated.", "As the Fermi level rises through the gap, the defect's charge seems to go from +1 to 0. (+1/0) isn't settled, and came out 0.05 eV above the valence-band top and 1.52 eV below the conduction-band bottom. No negative state was found to be stable in the gap.", "Counting from the valence-band top, the study from r²SCAN's energies, in HSE06's gap of 1.4 eV, has no level in the gap.", "At a charge of 0, it has 4 As at 2.67 to 2.72 Å, where Ga had 4 As at 2.45 Å. At a charge of +1, with one unpaired electron and 54% of the atoms' spin on three As and one Er, it has 4 As at 2.69 to 2.74 Å, where Ga had 4 As at 2.45 Å, and lies 0.6 Å off the site.", "At a charge of +2 it can rearrange, but the best such structure that was found misses being stable by 0.02 eV where it comes nearest: it has 4 As at 2.75 to 2.84 Å, where Ga had 4 As at 2.45 Å, and lies 1.0 Å off the site, and 2 As atoms have moved 0.7 Å away from the defect's site.", "The defect's own relaxation in DD-RSH-CAM gained 0.05 eV at +2, 0.01 eV at +1, 0.01 eV at 0, 0.02 eV at −2, 0.03 eV at −3 and 0.03 eV at −4. At a charge of +1 a carrier has a wide orbital, which in so small a cell gains up to 0.15 eV too much by exchange with itself, so it may be bound that much less."]}, "run_times": ["HSE06 single point, with a search for lower states, in our DFT code (54 atoms): 20 s on one H200.", "HSE06 relaxation, with a search for lower states, in our DFT code, 7 runs (54 atoms): 9 to 34 s each on one H200.", "HSE06 band edges of the host in our DFT code (2 atoms): 7 s on 16 vCPUs (AMD EPYC).", "DD-RSH-CAM single point, with a search for lower states, in our DFT code (54 atoms): 25 s on one H200.", "DD-RSH-CAM relaxation, with a search for lower states, in our DFT code, 7 runs (54 atoms): 16 to 45 s each on one H200.", "DD-RSH-CAM band edges of the host in our DFT code (2 atoms): 8 s on 16 vCPUs (AMD EPYC).", "HSE06 single point of a reference in our DFT code, 2 runs (2 to 4 atoms): 21 to 39 s each on 8 vCPUs (AMD EPYC).", "r²SCAN single point, with a search for lower states, in our DFT code, 2 runs (54 atoms): 45 to 122 s each on 8 vCPUs (AMD EPYC, Intel Xeon).", "r²SCAN single point of a reference in our DFT code, 2 runs (2 to 4 atoms): 4 to 5 s each on 8 vCPUs (AMD EPYC)."]}